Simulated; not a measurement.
{"formula": "KLiZnH4", "space_group": "P6_3", "property": "effective masses", "method": {"name": "r²SCAN without spin–orbit coupling or phonons, as the bare bands' conductivity masses, averaged over each edge's carriers at 300 K", "program": "The DFT code and BoltzTraP2 26.3.1", "known_error": "In our tests against HSE06 with spin–orbit coupling, r²SCAN's mean masses were 8% off for the electrons of 12 semiconductors and 13% off for the holes of nine, which were mostly too light."}, "notes": ["A carrier's mass is the harmonic mean over directions.", "The distance to the next band is the least at one k-point, among the states within 0.1 eV of the edge.", "Coordinates of k are in the reciprocal axes of the conventional cell.", "The remaining notes are on the crystal's structure and ground state.", "The gap in r²SCAN is typically 20 to 30% too narrow, by our tests."], "values": {"electron_mass_mₑ": 1.1, "electron_masses_by_direction_mₑ": {"in the ab plane": 0.81, "along c": 2.6}, "electron_density_of_states_mass_mₑ": 5.2, "effective_density_of_conduction_states_at_300_K_per_cm3": 2.9e+20, "conduction_bottom_at": "near k = (0.33, 0, 0)", "distance_to_the_next_conduction_band_eV": 0.31, "hole_mass_mₑ": 2.5, "hole_masses_by_direction_mₑ": {"in the ab plane": 3.9, "along c": 1.5}, "hole_density_of_states_mass_mₑ": 5.0, "effective_density_of_valence_states_at_300_K_per_cm3": 2.8e+20, "valence_top_at": "near k = (0.08, 0, 0)", "distance_to_the_next_valence_band_eV": 0.0}, "structure": {"cell": {"a": 5.119, "c": 8.737}, "sites": [["K", "2a", 0, 0, 0], ["Li", "2b", "1/3", "2/3", 0.2018], ["Zn", "2b", "1/3", "2/3", 0.8017], ["H", "2b", "1/3", "2/3", 0.99], ["H", "6c", 0.0302, 0.6683, 0.7467]], "relaxed_in": "r²SCAN", "starting_structure": "a calculated one, made by putting other elements into a structure from the Materials Project or the Crystallography Open Database and relaxing it with the learned potential PET-OMat"}, "ground_state": {"method": "r²SCAN", "program": "dft", "energy_above_hull_meV_per_atom": 0, "magnetic_order": "none"}, "run_times": {"this_property": ["r²SCAN single point with band energies, 2 runs (14 atoms, 75 k-points): 8 s (bands at 2 k-points) and 13 s (bands at 36 k-points) on 4 vCPUs (Intel Xeon).", "r²SCAN single point with band energies, 5 runs (14 atoms, 75 k-points): from 9 s (bands at 243 k-points) to 16 s (bands at 320 k-points) on 16 vCPUs (Intel Xeon), summing to 59 s.", "BoltzTraP2, band interpolation and Boltzmann transport (14 atoms, 7 bands, 741 irreducible k-points): 43 s on 4 vCPUs (AMD EPYC).", "Together these used 20 vCPU-minutes."]}}